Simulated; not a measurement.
{"formula": "CoPd6Au", "space_group": "P4/mmm", "property": "Mössbauer parameters", "of": {"nucleus": "197Au"}, "method": {"name": "r²SCAN", "program": "dft", "known_error": "Those of linear gold(I) were 11 to 38% too small, and those of square-planar gold(III) up to 1.9 mm/s off, most of all where the measured one is near zero. These runs use the DFT code's usual PAW data, as the ground state did."}, "notes": ["The hyperfine field rests on the calculated magnetic order, leaves out its orbital and dipolar parts, which can be as large, and isn't given as a value. It has hardly been tested at this nucleus, and may be several times off.", "Spin–orbit coupling is left out, which can move the gradients at and beside Au. In our tests it moved some heavy elements' by next to nothing, and Bi's in Bi₂Se₃ by over half.", "The gradients are those of the magnetic state, whose order, uneven filling of the orbitals or slight distortion can give a site a gradient or an asymmetry that the structure's symmetry forbids.", "The remaining notes are on the crystal's structure and ground state.", "r²SCAN puts the magnetic metals Cr, Fe and Co too low in energy beside many of their compounds, so one that has been made can seem unstable, most of all where that element is among its competing phases.", "r²SCAN can give a metal moments that are too large, or that the real one lacks, and can choose the wrong order."], "caution": "The crystal's structure or ground state is in some doubt; see the notes after the results.", "structure": {"cell": {"a": 3.899, "c": 7.853}, "sites": [["Co", "1a", 0, 0, 0], ["Pd", "1c", 0.5, 0.5, 0], ["Pd", "1d", 0.5, 0.5, 0.5], ["Pd", "4i", 0, 0.5, 0.2386], ["Au", "1b", 0, 0, 0.5]], "relaxed_in": "r²SCAN", "starting_structure": "a calculated one from the Alexandria database"}, "values": {"sites": {"Au": {"isomer_shift_mm_per_s": null, "quadrupole_splitting_mm_per_s": 0.13, "Vzz_1e21_V_per_m2": 1.26, "asymmetry": 0, "Vzz_axis": "along c", "contact_hyperfine_field_T": null}}}, "ground_state": {"method": "r²SCAN", "program": "dft", "energy_above_hull_meV_per_atom": 15, "magnetic_order": "ferromagnetic", "kind_of_order_is_decided_in_this_method": false}, "notes_on_the_results": {"notes": ["The parameters are for atoms at rest. Velocities are for the γ ray of 77.3 keV. The splitting has the sign of eQVzz, for the ground level's tabulated quadrupole moment Q of +547 mb (Stone, IAEA, INDC(NDS)-0833, 2021).", "At Au the isomer shift comes out as +1.34 mm/s.", "At Au, a coarser mesh of k-points changes the quadrupole splitting by 0.01 mm/s.", "At Au the calculation gives a contact hyperfine field of −51.6 T, counted as positive along the crystal's net spin moment.", "The isomer shift is against a source in Pt, from the density at the nucleus by a straight line that is fitted to the measured shifts of 12 sites. It misses those by nearly a fifth of their range, so the shift isn't given as a value.", "The remaining notes are on the crystal's structure and ground state.", "The magnetic order is undecided, since the lowest states are too close to rank with confidence."]}, "run_times": {"this_property": ["r²SCAN single point with electric field gradients (8 atoms, 3,150 k-points, spin-polarised): 84 s on 16 vCPUs (Intel Xeon).", "r²SCAN single point with electric field gradients on a coarser k-mesh as a check (8 atoms, 1,536 k-points, spin-polarised): 2.3 min on 4 vCPUs (Intel Xeon).", "Together these used 31 vCPU-minutes."]}}